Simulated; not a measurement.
{"material": "amorphous Hf₆₈Al₁₇Zr₁₅ oxide", "family": "amorphous high-κ oxides", "design": {"base": "Hf", "second": "Al", "second_percent": 17, "third": "Zr", "third_percent": 15, "fourth": null, "fourth_percent": 0, "nitrogen": 0}, "nominal_atomic_percent": {"Al": 5.83, "Hf": 23.33, "O": 65.69, "Zr": 5.15}, "method": "One cell of this glass, which learned potentials quenched from the melt and DFT then relaxed. One cell's values scatter about the glass's. Springs kept the hot anions from pairing. So fast a quench leaves more disorder than a real glass has, and the composition may really crystallise or unmix. VASP then calculated the cells in r²SCAN+rVV10 at one k-point, without spin. A cell counts as relaxed if no force is over 0.15 eV/Å. A learned potential proposes how the ions follow a strain or a field, and directions in which it slides are pinned. That can leave one cell's modulus a fifth too high. The moduli are Voigt's averages, an upper bound. Neighbours are counted within 1.32 times the cation's usual distance to its three nearest anions, and their means are over the cations. The mean bond length averages each kind of bond's median. The formation energy is from the elements' crystals and molecules, whose runs had their own cutoff and k-meshes, with no correction. The electrons' responses are plain r²SCAN's. The spectrum is of independent electrons on a finer mesh, with the empty bands raised by HSE06's shift. Tauc's line is fitted where α is 30,000 to 200,000 per cm, and no gap is given where it ends well below the cells' lowest transitions. The index is at 633 nm, from ε∞ in a finite field, with that spectrum's dispersion.", "check_against_measurements": {"summary": "Against measurements on dense films and bulk glasses of oxides and oxynitrides, this method's mean error, and its root-mean-square error in a change, were: density 1% low and 5% (45 cases); Young's modulus 18% low and 21% (29 cases); index 1% high and 3% (34 cases); dielectric constant κ 3% low and 37% (76 cases); Tauc gap 13% low and 23% (31 cases, and 1 with no value). Over amorphous materials of all sorts, they were 1% high and 2% for 50 bond lengths, and 1% high and 13% for 53 coordination numbers. No formation energy or thermal conductivity was compared.", "properties": {"density": {"bar": "met", "least_change_taken_as_resolved": "12%"}, "Young's modulus": {"bar": "missed, with an error in a change of 21% (23% among films), against a bar of 11% and 64% for predicting no change", "least_change_taken_as_resolved": "26%"}, "refractive index": {"bar": "missed, with an error in a change of 4.1% among films, against a bar of 3.5% and 19% for predicting no change", "least_change_taken_as_resolved": "7%"}, "dielectric constant κ": {"bar": "missed, with an error in a change of 37% (45% among films), against a bar of 15% and 90% for predicting no change", "least_change_taken_as_resolved": "57%"}, "Tauc gap": {"bar": "missed, with an error in a change of 23%, against a bar of 9% and 39% for predicting no change", "least_change_taken_as_resolved": "26%"}, "mean bond length": {"bar": "missed, with an error in a change of 2.7% among films, against a bar of 2% and 22% for predicting no change", "least_change_taken_as_resolved": "4%"}, "mean coordination number": {"bar": "missed, with an error in a change of 13% (15% among films), against a bar of 10% and 69% for predicting no change", "least_change_taken_as_resolved": "17%"}}}, "atoms_in_the_cell": {"Al": 6, "Hf": 23, "O": 65, "Zr": 5}, "density_g_per_cm3": 8.251, "youngs_modulus_gpa": 148.601, "mean_coordination": 6.206, "mean_bond_length_angstrom": 2.069, "formation_energy_ev_per_atom": -3.64, "static_dielectric_constant": 17.994, "refractive_index": 2.077, "tauc_gap_ev": 5.509, "bulk_modulus_gpa": 124.667, "shear_modulus_gpa": 57.096, "electronic_dielectric_constant": 4.195, "hse06_gap_between_levels_at_gamma_ev": 5.334, "failures": [], "structure_from_the_learned_potential": {"cubic_cell_side_angstrom": 10.536, "positions_angstrom": {"Al": [[7.224, 5.574, 8.477], [4.905, 2.532, 0.24], [2.51, 8.717, 10.019], [1.601, 5.942, 8.574], [3.93, 0.462, 3.697], [2.382, 4.377, 5.845]], "Hf": [[2.375, 9.583, 6.714], [0.235, 4.04, 3.456], [6.964, 9.256, 6.604], [1.157, 9.514, 2.505], [1.178, 6.421, 0.946], [10.011, 9.14, 5.729], [7.273, 5.376, 5.022], [7.59, 4.647, 1.218], [3.034, 2.578, 8.355], [4.547, 7.637, 2.118], [8.883, 0.458, 0.659], [8.754, 1.91, 4.948], [10.298, 3.493, 0.071], [1.917, 7.011, 4.59], [7.587, 2.216, 8.769], [6.766, 10.033, 3.42], [4.581, 6.988, 6.676], [5.126, 10.405, 9.044], [0.001, 1.22, 7.881], [5.328, 2.064, 5.885], [4.244, 5.763, 9.781], [1.751, 1.69, 5.109], [7.173, 8.027, 0.352]], "O": [[2.628, 8.179, 3.003], [4.73, 1.509, 7.759], [0.106, 8.354, 3.917], [3.414, 2.99, 6.315], [7.77, 1.25, 3.375], [10.266, 5.442, 0.0], [5.673, 3.993, 5.119], [8.814, 9.128, 10.141], [9.313, 4.183, 2.083], [6.511, 7.948, 2.631], [1.135, 7.651, 9.59], [8.184, 9.083, 4.573], [6.217, 1.456, 10.105], [3.448, 8.295, 5.578], [9.201, 0.454, 6.296], [2.231, 5.225, 10.134], [1.972, 1.082, 7.313], [9.076, 0.855, 9.2], [10.46, 6.129, 7.965], [5.71, 6.425, 0.499], [7.862, 7.023, 9.212], [1.094, 7.91, 6.224], [4.329, 3.743, 9.528], [3.711, 2.66, 1.614], [1.053, 10.312, 5.178], [5.526, 5.84, 8.153], [1.815, 4.359, 7.626], [3.261, 7.392, 0.464], [8.968, 3.927, 4.922], [9.564, 3.201, 8.461], [0.089, 8.065, 1.508], [8.041, 5.194, 6.974], [1.037, 3.174, 1.581], [7.258, 2.385, 6.695], [0.777, 5.208, 5.321], [8.034, 9.583, 1.831], [6.328, 7.089, 5.669], [8.714, 8.288, 7.043], [1.194, 2.178, 9.619], [6.198, 0.11, 5.345], [0.095, 0.496, 1.449], [8.56, 2.497, 0.434], [6.934, 0.034, 8.099], [5.529, 9.142, 0.046], [0.234, 2.57, 6.319], [4.816, 9.774, 2.878], [3.324, 5.8, 5.512], [8.282, 6.594, 1.34], [2.241, 9.881, 0.765], [3.195, 6.697, 8.24], [2.313, 0.734, 3.036], [3.173, 9.526, 8.627], [0.332, 9.669, 7.813], [10.505, 2.004, 3.927], [7.31, 4.214, 9.582], [5.922, 3.512, 1.329], [2.188, 3.467, 4.209], [4.15, 5.838, 2.808], [5.32, 8.72, 7.571], [4.895, 1.93, 3.843], [8.832, 6.38, 4.282], [6.773, 4.941, 3.073], [3.489, 0.462, 5.412], [3.667, 1.307, 10.022], [1.17, 5.83, 2.86]], "Zr": [[9.983, 4.504, 6.836], [8.873, 7.706, 2.922], [4.902, 3.94, 3.07], [9.74, 7.991, 8.77], [2.173, 1.533, 0.987]]}}, "structure_relaxed_by_dft": {"cubic_cell_side_angstrom": 10.507, "positions_angstrom": {"Al": [[7.207, 5.562, 8.442], [4.88, 2.519, 0.244], [2.499, 8.707, 9.992], [1.588, 5.932, 8.547], [3.928, 0.466, 3.68], [2.38, 4.367, 5.829]], "Hf": [[2.385, 9.551, 6.692], [0.214, 4.032, 3.44], [6.971, 9.253, 6.594], [1.137, 9.507, 2.52], [1.207, 6.421, 0.953], [9.995, 9.084, 5.725], [7.246, 5.346, 5.001], [7.543, 4.631, 1.205], [3.018, 2.568, 8.331], [4.533, 7.646, 2.099], [8.793, 0.492, 0.713], [8.712, 1.872, 4.905], [10.261, 3.502, 0.054], [1.924, 6.988, 4.559], [7.555, 2.211, 8.747], [6.757, 9.968, 3.405], [4.573, 6.981, 6.645], [5.111, 10.373, 9.026], [10.505, 1.208, 7.874], [5.31, 2.058, 5.867], [4.237, 5.746, 9.741], [1.745, 1.684, 5.097], [7.159, 8.003, 0.358]], "O": [[2.611, 8.163, 2.965], [4.737, 1.511, 7.751], [0.129, 8.304, 3.917], [3.4, 2.974, 6.299], [7.827, 1.189, 3.247], [10.254, 5.451, 10.506], [5.644, 3.981, 5.118], [8.752, 9.143, 10.103], [9.284, 4.198, 2.07], [6.486, 7.911, 2.661], [1.139, 7.631, 9.562], [8.175, 9.037, 4.572], [6.208, 1.433, 10.118], [3.445, 8.276, 5.52], [9.179, 0.433, 6.269], [2.234, 5.208, 10.099], [1.97, 1.071, 7.29], [9.065, 0.883, 9.221], [10.421, 6.11, 7.938], [5.694, 6.403, 0.506], [7.84, 6.998, 9.196], [1.115, 7.874, 6.221], [4.322, 3.726, 9.492], [3.677, 2.664, 1.615], [1.065, 10.265, 5.152], [5.514, 5.841, 8.123], [1.811, 4.338, 7.61], [3.249, 7.375, 0.447], [8.927, 3.887, 4.889], [9.527, 3.198, 8.441], [0.088, 8.043, 1.499], [8.013, 5.169, 6.947], [1.02, 3.167, 1.576], [7.256, 2.372, 6.667], [0.778, 5.187, 5.31], [8.035, 9.485, 1.837], [6.321, 7.067, 5.647], [8.693, 8.262, 7.05], [1.193, 2.177, 9.581], [6.245, 0.145, 5.311], [0.06, 0.498, 1.45], [8.511, 2.536, 0.442], [6.932, 0.051, 8.093], [5.487, 9.106, 0.076], [0.223, 2.549, 6.302], [4.801, 9.746, 2.857], [3.331, 5.78, 5.499], [8.252, 6.573, 1.334], [2.211, 9.859, 0.769], [3.18, 6.687, 8.197], [2.308, 0.741, 3.034], [3.168, 9.511, 8.609], [0.337, 9.635, 7.796], [10.479, 1.984, 3.921], [7.264, 4.206, 9.545], [5.877, 3.509, 1.323], [2.194, 3.465, 4.195], [4.102, 5.843, 2.792], [5.295, 8.731, 7.528], [4.909, 1.916, 3.817], [8.833, 6.34, 4.295], [6.728, 4.925, 3.062], [3.513, 0.464, 5.402], [3.658, 1.294, 9.998], [1.148, 5.816, 2.859]], "Zr": [[9.95, 4.488, 6.812], [8.874, 7.655, 2.915], [4.845, 3.937, 3.063], [9.71, 7.971, 8.785], [2.145, 1.53, 0.984]]}}, "run_times": ["melt and quench on the learned potential PET-MAD-S 1.6 (with VASP's single points, to correct its pressure), 6 runs (99 to 102 atoms): 6,342 to 9,926 s each on 4 vCPUs (AMD EPYC).", "r²SCAN+rVV10 relaxation in VASP, 6 runs (99 to 102 atoms): 265 to 490 s each on 16 vCPUs (AMD EPYC, Intel Xeon).", "r²SCAN response to a field in VASP, 4 runs (99 to 102 atoms): 1,349 to 1,772 s each on 16 vCPUs (AMD EPYC).", "r²SCAN+rVV10 force constants in VASP, 4 runs (99 to 102 atoms): 334 to 798 s each on 16 vCPUs (AMD EPYC, Intel Xeon).", "r²SCAN+rVV10 elastic constants in VASP, 6 runs (99 to 102 atoms): 927 to 1,317 s each on 16 vCPUs (AMD EPYC, Intel Xeon).", "HSE06 levels in VASP, 4 runs (99 to 102 atoms): 146 to 324 s each on 16 vCPUs (AMD EPYC, Intel Xeon).", "r²SCAN optical spectrum in VASP, 4 runs (99 to 102 atoms): 545 to 738 s each on 16 vCPUs (AMD EPYC, Intel Xeon)."]}